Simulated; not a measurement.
{"formula": "TaFeCoAl", "space_group": "F-43m", "property": "magnetocrystalline anisotropy and orbital moments", "method": {"name": "r²SCAN with spin–orbit coupling, in the projected form, by second variation, summed by tetrahedra", "program": "dft", "known_error": "On 20 ferromagnetic metals in our tests, given their measured structures and orders, it had the measured easy direction for 16 and the anisotropy constant within a factor of two for 10, but another order can reverse its sign. r²SCAN has no unique form for spins that can tilt. On 60 random magnets with small cells, in the DFT code but with smearing, older PAW data and coarser k-meshes, the spin–orbit part in its multicollinear form, which we trust less, differed from the projected form's by a median of 21%, and had the other sign for 6. In the projected form, second variation came within 10% of self-consistent runs for 56 of the 58 of those that had both."}, "notes": ["With so heavy an element, second variation can be a third off a self-consistent result.", "The anisotropy is for 0 K, and includes the dipolar energy. We haven't tested the orbital moments against measurements.", "The remaining notes are on the crystal's structure and ground state.", "r²SCAN puts the magnetic metals Cr, Fe and Co too low in energy beside many of their compounds, so one that has been made can seem unstable, most of all where that element is among its competing phases.", "r²SCAN can give a metal moments that are too large, or that the real one lacks, and can choose the wrong order."], "caution": "The crystal's structure or ground state is in some doubt; see the notes after the results.", "values": {"anisotropy_constant_MJ_per_m3": -2.0, "anisotropy_energy_meV_per_magnetic_atom": -0.32, "easy_plane_at_right_angles_to": "c", "direction_is_clear_of_the_k_point_error": true, "orbital_moments_μB": {"spins along c": {"Fe": 0.037, "Co": 0.062}, "spins along a": {"Fe": 0.029, "Co": 0.054}}}, "structure": {"cell": {"a": 5.928}, "sites": [["Ta", "4a", 0, 0, 0], ["Fe", "4c", 0.25, 0.25, 0.25], ["Co", "4d", 0.75, 0.75, 0.75], ["Al", "4b", 0.5, 0.5, 0.5]], "relaxed_in": "r²SCAN", "starting_structure": "a calculated one from the Open Quantum Materials Database"}, "ground_state": {"method": "r²SCAN", "program": "dft", "energy_above_hull_meV_per_atom": 15, "magnetic_order": "antiferromagnetic"}, "notes_on_the_results": {"notes": ["In the calculated order, spins are opposed in 1/3 of the Co–Fe pairs at 2.96 Å and in 2/3 of the Co–Co pairs at 4.19 Å. The real crystal's pattern can be another.", "Spin–orbit coupling is added to the collinear state by second variation. In r²SCAN the spin moments within atomic spheres are Fe ±1.39, Co ±1.23 μB. The magnetic atoms are taken to be those of Fe and Co.", "The spins lie in the plane at right angles to c. Along c they cost 0.324 meV per magnetic atom more, so K = −2.00 MJ/m³, to within about 0.09 from the k-points and how they are summed. The order has less symmetry than the crystal, and this is for the domain whose spins are reversed by the shortest step along [011] and kept by that along [110].", "In meV per magnetic atom, the energy along a less that along c is made of −0.311 from spin–orbit coupling in second variation with smearing, +0.006 from removing the smearing and −0.019 from the dipolar fields between the atoms (without a sample's shape). Half the change in each element's spin–orbit energy is Ta −0.189, Fe −0.082, Co −0.017, Al +0.005. That splits what two elements cause together equally between them, and would add up to the first part if second order were exact.", "Orbital moments are means over a site's atoms, projected on orthogonalised (Löwdin) atomic orbitals, in second variation, and positive where parallel to the atom's spin.", "The dipolar part is summed over the spin density of the run without spin–orbit coupling. It leaves out each atom's field on itself, taking an atom to be all the points that lie nearest to it. With touching spheres as the atoms, it would be −0.018 meV per magnetic atom, in place of −0.019.", "In its projected form, r²SCAN sees the spin density only along the direction that is being tested, so a tilt of the spins away from that direction has no exchange field.", "The finest k-mesh has 4,536 points. The directions' energies are summed on it by tetrahedra, which have no smearing but converge more slowly with the k-mesh. The density, the spin and orbital moments and the elements' shares have a Gaussian smearing of 0.1 eV. The PAW data and the cutoff, of 561 eV, are the defaults of the DFT code.", "The remaining notes are on the crystal's structure and ground state.", "In its magnetic order, a distortion strains the crystal by up to 2.2%, which is averaged out in the structure that is given."]}, "run_times": {"this_property": ["r²SCAN single point (8 atoms, 567 k-points, spin-polarised): 26 s on 4 vCPUs (Intel Xeon).", "NumPy and SciPy, dipolar sum over the spin density: 4 s on 4 vCPUs (Intel Xeon).", "r²SCAN single point with force-theorem magnetic anisotropy, continued from the converged state (8 atoms, 567 k-points, 4,536-point k-mesh for the non-self-consistent bands, spin-polarised): 5.2 min on 4 vCPUs (Intel Xeon).", "Together these used 23 vCPU-minutes."]}}